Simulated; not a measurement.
{"series": "The residual resistivity of silicides with W on sites of the other element, about 6 for each 100 of all the crystal's sites", "what_changes": "the host", "about": "These values are gathered from the members' own records, and the series may have further members that aren't given here. A pair of members is compared in the methods that have both. The methods disagree on it if two put it in opposite orders, each by more than any stated margin, and it's otherwise too close to tell if one is within that margin. Signs are counted likewise. A percentage is null where the mean size is within the margin. Agreement between methods doesn't show that they're right.", "quantities": [{"quantity": "the residual resistivity, in µΩ·cm", "methods_and_checks": ["The Kubo–Greenwood formula on plane-wave DFT in VASP, with our own extrapolation from an added scattering rate η to none, in three random supercells of about 200 sites, with their atoms at rest after relaxations by a learned potential and then PBEsol. The cells' scatter leaves a value unsure by several per cent or more, in all the methods alike, so close members' order is unsure. We didn't calculate whether a crystal would hold so much disorder. We compared about 680 of our results with about 3 defects for each 100 sites, in PBEsol, with the dilute limit by another method and program, which they needn't match exactly. In hosts with ample carriers, about 530 defects with no spin gave a median of 0.99 times that limit, with four fifths between 0.78 and 1.22 times, and all between 0.3 and 2.5. Another 70 weak scatterers, whose limit is under 5 µΩ·cm, gave 0.8 to 2.3 times, and 34 that were run with spin 0.2 to 1.9. In semimetals and other hosts with few carriers, 46 gave 0.1 to 3.3 times. That leaves out the cases that we call unresolved and ten whose guests lay in another place, and no larger amount was compared. The functionals share these errors, so their spread is no bound on them. This method narrowly passed its lab check on crystals. r²SCAN (or PBEsol, for three with moments) was off by a factor of 1.32 on average, where our limit for passing is 1.35, against the measured residual resistivities of 21 crystals with 2 to 26% of vacancies or solutes. It gave 0.6 to 1.3 times the measured value, but 3.5 times for one nitride whose perfect crystal is unstable. It put in the right order all ten pairs that differ only in amount, and whose measured values differ by over 20%. None had interstitials or exchanged atoms, and none was of NiAl, TiN, Ru, Mo, Rh or Ir."], "members": [{"member": "NiSi (MnP type), with 6.2 for each 100 of all its sites, which is 12% of its Ni sites", "note": "A cell changed its shape by 5%, which a film's surroundings might not allow.", "r²SCAN": 148.0, "PBEsol": 147.0, "LDA": 147.0}, {"member": "NiSi2 (fluorite), with 5.8 for each 100 of all its sites, which is 17% of its Ni sites", "r²SCAN": 148.0, "PBEsol": 139.0, "LDA": 136.0}, {"member": "TiSi2 (C54), with 6.2 for each 100 of all its sites, which is 19% of its Ti sites", "note": "In r²SCAN, PBEsol and LDA a higher range of η moves the value by over 20%.", "r²SCAN": 36.6, "PBEsol": 35.5, "LDA": 35.5}], "agreement": {"margin": 2.0, "all methods": {"on_each_member's_sign": {"agree": 3, "disagree": 0}, "on_each_pair's_order": {"agree": 2, "disagree": 0, "too_close_to_tell": 1}}, "PBEsol against r²SCAN": {"on_each_member's_sign": {"agree": 3, "disagree": 0}, "on_each_pair's_order": {"agree": 2, "disagree": 0, "too_close_to_tell": 1}, "mean_difference": -3.7, "mean_absolute_difference_as_percent_of_the_mean_size": 3.3, "mean_absolute_difference_in_changes_between_members_as_percent_of_their_mean_size": 7.2}, "LDA against r²SCAN": {"on_each_member's_sign": {"agree": 3, "disagree": 0}, "on_each_pair's_order": {"agree": 2, "disagree": 0, "too_close_to_tell": 1}, "mean_difference": -4.7, "mean_absolute_difference_as_percent_of_the_mean_size": 4.2, "mean_absolute_difference_in_changes_between_members_as_percent_of_their_mean_size": 9.9}}}]}